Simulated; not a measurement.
{"formula": "CoScO3", "space_group": "Pnma", "property": "spin–orbit splittings at the band edges", "method": {"name": "r²SCAN with spin–orbit coupling", "program": "dft", "known_error": "In our tests on 11 semiconductors with no atom heavier than tellurium, r²SCAN's split-off energies were typically 5% under the measured ones (in Carrier and Wei, arXiv:cond-mat/0403409), while its gaps are usually too narrow, and its spin splittings have had only one test against measurement (Sakano et al., arXiv:1205.3005)."}, "notes": ["The bands, and so the gap, were made self-consistent with spin–orbit coupling, with no atom moved.", "The crystal has an inversion, which with time reversal keeps every level twofold, so no band's spins are split.", "Coordinates of k are in the reciprocal axes of the conventional cell.", "The remaining notes are on the crystal's structure and ground state.", "In a compound of low-spin Fe, Co or Ni without moments, the gap in r²SCAN+U can be too wide as well as too narrow."], "values": {"r²SCAN_gap_without_the_coupling_eV": 1.27, "r²SCAN_gap_with_the_coupling_eV": 1.27, "valence_top_at": "zone-boundary point k = (0.5, 0, 0.5)", "conduction_bottom_at": "Γ", "valence_spin_splitting_meV": 0, "valence_spin_splitting_coefficient_α_eV_Å": 0, "conduction_spin_splitting_meV": 0, "conduction_spin_splitting_coefficient_α_eV_Å": 0}, "structure": {"cell": {"a": 5.27, "b": 7.155, "c": 4.912}, "sites": [["Co", "4a", 0, 0, 0], ["Sc", "4c", 0.0795, 0.25, 0.4725], ["O", "4c", 0.451, 0.25, 0.6292], ["O", "8d", 0.1924, 0.5641, 0.6846]], "relaxed_in": "r²SCAN+U (U = 2.3 eV on Co)", "starting_structure": "a calculated one from the Materials Project"}, "ground_state": {"method": "r²SCAN+U", "program": "dft", "energy_above_hull_meV_per_atom": 46, "magnetic_order": "none"}, "notes_on_the_results": {"notes": ["Without the coupling, the conduction edge at Γ has three levels within 169 meV. With it, the second pair of levels there lies 9.9 meV higher than the first, and the third 170 meV higher. The closest fit to one threefold level has a split-off energy of 5.6 meV. That doesn't count as a value, since unrelated levels can fit so small an energy by chance.", "Without the coupling, the valence edge isn't a threefold level that lies clear of the other bands, so it gets no split-off energy."]}, "run_times": {"this_property": ["r²SCAN single point, 2 runs (20 atoms): 21 s (72 k-points) and 37 s (200 k-points) on 4 vCPUs (Intel Xeon).", "r²SCAN single point with band energies (20 atoms, 72 k-points, bands at 91 k-points): 8 s on 16 vCPUs (Intel Xeon).", "r²SCAN single point with band energies (20 atoms, 72 k-points, bands at 19 k-points): 21 s on 4 vCPUs (Intel Xeon).", "r²SCAN+SOC single point with band energies (20 atoms, 72 k-points, with a search for the band edges over many further k-points): 44 s on 16 vCPUs (Intel Xeon).", "Together these used 19 vCPU-minutes."]}}